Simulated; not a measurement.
{"formula": "CePdAl", "space_group": "P-62m", "property": "a calculation that gave no result", "of": {"calculation": "magnetocrystalline anisotropy", "settings": {"functional": "r2SCAN", "self-consistent": false}}, "method": {"name": "magnetocrystalline anisotropy, for the crystal as relaxed in r²SCAN", "program": "dft"}, "notes": ["The remaining notes are on the crystal's structure and ground state.", "r²SCAN leaves the 4f electron of trivalent Ce at the Fermi level, which can make an insulator a metal. A partly filled 4f shell has several states in r²SCAN, and a calculation can end in one that is up to 0.1 eV per atom above the lowest.", "r²SCAN can give a metal moments that are too large, or that the real one lacks, and can choose the wrong order."], "caution": "The crystal's structure or ground state is in some doubt; see the notes after the results.", "structure": {"cell": {"a": 7.194, "c": 4.233}, "sites": [["Ce", "3f", 0.4229, 0, 0], ["Pd", "1a", 0, 0, 0], ["Pd", "2d", "1/3", "2/3", 0.5], ["Al", "3g", 0.7737, 0, 0.5]], "relaxed_in": "r²SCAN", "starting_structure": "a measured one from the Crystallography Open Database"}, "ground_state": {"method": "r²SCAN", "program": "dft", "energy_above_hull_meV_per_atom": 0, "magnetic_order": "ferromagnetic", "kind_of_order_is_decided_in_this_method": false}, "notes_on_the_results": {"notes": ["The anisotropy is not settled, since the spins' response to spin–orbit coupling could not be solved.", "The remaining notes are on the crystal's structure and ground state.", "One structure of this formula that might lie lower, CePdAl (from the Materials Project, space group Pmmn, with 42 atoms in its primitive cell), went uncalculated, so the energy above the hull may be too low.", "The magnetic order is undecided, since the lowest states are too close to rank with confidence."]}, "run_times": {"this_calculation": ["r²SCAN single point with force-theorem magnetic anisotropy, stopped by an error (9 atoms, 243 k-points, spin-polarised): 2.9 min on 16 vCPUs (AMD EPYC)."]}}